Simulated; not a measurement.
{"formula": "NaSr3BiO6", "space_group": "R-3c", "property": "refractive index and optical absorption", "method": {"name": "r²SCAN by independent particles, moved to HSE06's gap, without excitons, local fields, phonons or spin–orbit coupling", "program": "dft", "known_error": "In our tests on 54 crystals with direct gaps over 1.2 eV, it missed the refractive index measured below the gap by 3% on average, while Abbe numbers were about a quarter too high, and absorption near the edge was often only half the measured."}, "notes": ["If p, d or f levels of Bi form a band edge, spin–orbit coupling mixes them, which can brighten a weak or forbidden transition, though not one that parity forbids.", "The onsets share the error of HSE06's gap. In our tests on 150 semiconductors to which it gave 1 to 4 eV, HSE06 missed the measured gap by 0.3 eV on average, and was up to about 1 eV too narrow in ionic ones.", "The remaining notes are on the crystal's structure and ground state.", "The gap in r²SCAN is typically 20 to 30% too narrow, by our tests."], "structure": {"cell": {"a": 9.955, "c": 11.739}, "sites": [["Na", "6a", 0, 0, 0.25], ["Sr", "18e", 0.3501, 0, 0.25], ["Bi", "6b", 0, 0, 0], ["O", "36f", 0.0297, 0.1868, 0.397]], "relaxed_in": "r²SCAN", "starting_structure": "a calculated one from the Materials Project"}, "values": {"refractive_index_at_long_wavelengths": 1.9, "electronic_permittivity": 3.6, "refractive_index_at_589_nm": 1.94, "refractive_index_at_589_nm_by_polarisation": {"across c": 1.95, "along c": 1.93}, "birefringence_at_long_wavelengths": 0.013, "birefringence_at_589_nm": 0.017, "abbe_number": 25, "onset_of_direct_absorption_at_1_per_μm_eV": 3.87, "onset_above_band_gap_eV": 0.34, "onset_of_direct_absorption_at_10_per_μm_eV": 4.27, "direct_absorption_at_589_nm_per_μm": 0, "efficiency_of_an_ideal_solar_cell_0.5_μm_thick_by_direct_absorption_percent": 0.2}, "ground_state": {"method": "r²SCAN", "program": "dft", "energy_above_hull_meV_per_atom": 0, "magnetic_order": "none"}, "notes_on_the_results": {"notes": ["Every transition is moved up by 0.99 eV, which makes the least direct gap 3.71 eV, as in HSE06. The band gap in HSE06 is 3.53 eV, and without phonons nothing is absorbed between the two.", "The transition across r²SCAN's least direct gap, at Γ, is forbidden or nearly so: its Kane energy 2|p|²/m is under 0.01 eV. The first transition at that point whose mean Kane energy is 1 eV or more lies 0.18 eV higher.", "The polarisations' onsets lie close together: their spread, from where one reaches 1 per μm to where all do, is 0.02 eV.", "Up to 11 eV, the mean ε₂, smoothed, has peaks of 2.5 at 4.9 eV, 7.7 at 7.8 eV and 4.9 at 8.6 eV."]}, "run_times": {"this_property": ["HSE06 single point (22 atoms, 32 k-points): 30 s on 16 vCPUs (AMD EPYC).", "r²SCAN single point with independent-particle optics, 2 runs (22 atoms, 54 k-points): 30 s (1 k-point for the optics, 66 empty bands) and 13 min (100 empty bands) on 4 vCPUs (AMD EPYC).", "Together these used 61 vCPU-minutes."]}}